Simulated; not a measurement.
{"formula": "HgAs2", "space_group": "C2/m", "property": "orbital make-up of the electronic states", "method": {"name": "r²SCAN+rVV10, with Löwdin's projections of the states", "program": "our DFT code", "known_error": "In our tests on 61 crystals, our DFT code and VASP agreed within 0.05 eV on a centre and 1 point on a share nine times in ten, but another choice of orbitals often changes a share by 10 to 60% of itself, and typically moves a centre by 0.1 eV, or by 0.3 for an early metal's d and 0.7 for a metal's p."}, "notes": ["Our DFT code projects the states on free atoms' orbitals, made orthogonal by Löwdin's method, and our own script averages over energy, so counts and shares are approximate.", "A shell's centre is the mean energy of the middle 80% of its filled states, over all its element's atoms, and its marks are the means around their 10% and 90% points. Its count includes its share of the bonds, so a formally empty shell has one too.", "Energies are from the Fermi level, and states are counted down to −17 eV. A shell may have gaps between its marks, so its centre is a mean and needn't be a level. Weight in a distant band can pull a mark far out, and the centre too.", "Densities of states are of both spins, and are converged to about 5%, except beside narrow peaks and in dips. Those at the Fermi level are averaged over about 0.1 eV, so beside a steep edge they take in its tail.", "The rest of the states lies in shells that aren't named, such as most elements' outer s, or in no orbital, as between the atoms. Most metals' empty p shells aren't projected on, so their neighbours' counts and shares take in part of that weight.", "These states are calculated without spin–orbit coupling, which would split Hg 5d."], "structure": {"cell": {"a": 11.169, "b": 3.526, "c": 4.383, "beta": 112.46}, "sites": [["Hg", "2a", 0, 0, 0], ["As", "4i", 0.1919, 0, 0.8076]], "relaxed_in": "r²SCAN+rVV10", "starting_structure": "a calculated one from the Alexandria database"}, "values": {"filled_shells": {"Hg 5d": {"electrons_per_atom": 9.9, "centre_eV": -7.51, "lower_mark_eV": -8.0, "upper_mark_eV": -7.1}, "As 4s": {"electrons_per_atom": 1.8, "centre_eV": -10.92, "lower_mark_eV": -14.0, "upper_mark_eV": -4.7}, "As 4p": {"electrons_per_atom": 3.5, "centre_eV": -3.53, "lower_mark_eV": -8.6, "upper_mark_eV": -1.3}}, "states_at_the_fermi_level_per_eV_per_atom": 0.11, "mean_states_per_eV_per_atom_in_ranges_from_the_fermi_level": {"−1.5 to 0 eV": 0.26, "−0.3 to 0 eV": 0.1, "0 to 0.3 eV": 0.11, "0 to 1.5 eV": 0.28}, "shares_at_the_fermi_level_percent": {"As 4p": 69, "As 4s": 3, "Hg 5d": 1, "the rest": 26}, "states_at_the_fermi_level_per_eV_per_atom_of_its_element": {"Hg 5d": 0.005, "As 4s": 0.006, "As 4p": 0.12}}, "ground_state": {"method": "r²SCAN+rVV10", "program": "our DFT code", "energy_above_hull_meV_per_atom": 55, "magnetic_order": "none"}, "notes_on_the_results": {"notes": ["Within 1.5 eV of the Fermi level the density of states, per eV and atom and averaged over about 0.1 eV, is highest (0.55) at the upper end of that range. Within 1.5 eV of the Fermi level it is lowest (0.094) at −0.30 eV.", "The remaining notes are on the crystal's structure and ground state.", "Another structure of this formula, one built by analogy with a form of CdAs₂, in space group I4_122, lies 17 meV per atom below the crystal."]}, "run_times": {"this_property": ["Our DFT code, r²SCAN+rVV10 single point with density of states (3 atoms, 1,089 k-points, 6,400-point k-mesh for the density of states): 20 s on 16 vCPUs (AMD EPYC)."]}}